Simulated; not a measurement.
{"formula": "ScWN3", "space_group": "P2_1/m", "property": "relaxed structure and formation energy", "method": {"name": "r²SCAN", "program": "our DFT code", "known_error": "On compounds other than oxides and halides in our tests, it missed measured formation enthalpies by 0.06 eV per atom and volumes by 1.6% on average. Its competing phases and elements may have used one too. Put on one zero, their energies agreed within 0.13 meV per atom in nine of ten, but about one magnetic run in fifty ended in another state."}, "notes": ["A learned potential took the relaxation's first steps, and DFT finished it. No distortion of lower symmetry was looked for, except any that an order of spins or orbitals brings, so the crystal may be unstable against one.", "The values with spin–orbit coupling rest on a further run, with no atom moved. All the others leave it out. In our tests on six compounds, our DFT code and VASP differed by 0.01 eV per atom on average in the coupling's effect on the formation energy.", "The hull is built from a list of measured and predicted phases of these elements, in the same method. Most of those were relaxed by a learned potential and then loosely by DFT, which in a few left the potential's cell as it was.", "In our tests the cohesive energies of 22 transition metals missed by 0.4 eV per atom on average, and a compound carries its elements' errors in proportion.", "A label such as N1 counts that element's sites, in the structure's order.", "The formation energy is relative to hcp Sc (ferromagnetic in r²SCAN, unlike the real metal; the moments lower that metal by about 40 meV per Sc atom), bcc W and N₂ molecules.", "The gap in r²SCAN is typically 20 to 30% too narrow, by our tests."], "structure": {"cell": {"a": 5.319, "b": 3.466, "c": 7.907, "beta": 107.91}, "sites": [["Sc", "2e", 0.0291, 0.25, 0.3276], ["W", "2e", 0.4823, 0.25, 0.8165], ["N", "2e", 0.2062, 0.25, 0.606], ["N", "2e", 0.6291, 0.25, 0.1129], ["N", "2e", 0.783, 0.25, 0.759]], "relaxed_in": "r²SCAN", "before_relaxation": {"source": "a calculated one from the Open Quantum Materials Database", "space_group": "P2_1/m", "cell": {"a": 5.326, "b": 3.468, "c": 7.926, "beta": 107.72}, "sites": [["Sc", "2e", 0.0295, 0.25, 0.3275], ["W", "2e", 0.4811, 0.25, 0.8157], ["N", "2e", 0.2054, 0.25, 0.6041], ["N", "2e", 0.6333, 0.25, 0.1123], ["N", "2e", 0.784, 0.25, 0.7569]]}}, "values": {"formation_energy_eV_per_atom": -1.15, "energy_above_hull_meV_per_atom": 4, "cohesive_energy_eV_per_atom": 6.42, "band_gap_eV": 1.84, "gap_is_direct": false, "least_direct_gap_eV": 2.02, "density_g_per_cm3": 6.48, "volume_Å3_per_atom": 13.87, "magnetic_order": "none", "formation_energy_with_spin_orbit_eV_per_atom": -1.138, "band_gap_with_spin_orbit_eV": 1.85, "least_direct_gap_with_spin_orbit_eV": 2.02, "dimensions_of_bonding": 3, "is_polar": false, "nearest_neighbours_Å": {"W–N": 1.79, "Sc–N": 2.11}, "neighbours": {"Sc": "6 N at 2.11 to 2.29 Å, 4 W (2 at 3.13 and 2 at 3.59 Å) and 4 Sc (2 at 3.32 and 2 at 3.47 Å) [ScN₆ octahedron, angles 74 to 103°]", "W": "5 N (4 at 1.79 to 1.97 and 1 at 2.23 Å), 4 Sc (2 at 3.13 and 2 at 3.59 Å) and 4 W (2 at 3.34 and 2 at 3.47 Å)", "N1": "1 W at 1.85 Å and 3 Sc (1 at 2.11 and 2 at 2.29 Å)", "N2": "3 W (2 at 1.97 and 1 at 2.23 Å, the nearest two 124° apart) and 1 Sc at 2.28 Å", "N3": "1 W at 1.79 Å and 2 Sc at 2.21 Å"}, "lowest_mixture_of_other_formulas": [{"formula": "W2N3", "space_group": "Cm", "share_of_atoms": 0.5, "formation_energy_eV_per_atom": -0.562, "structure_is_from": "the Materials Project"}, {"formula": "ScN", "space_group": "Fm-3m", "share_of_atoms": 0.4, "formation_energy_eV_per_atom": -2.18, "structure_is_from": "the Materials Project"}, {"formula": "N2", "space_group": "Pa-3", "share_of_atoms": 0.1, "formation_energy_eV_per_atom": -0.016, "structure_is_from": "the Materials Project"}], "energy_above_that_mixture_meV_per_atom": 4}, "notes_on_the_results": {"notes": ["Through its 6 N, Sc shares edges with 4 Sc and 2 W, and corners with 4 W. Through its 5 N, W shares edges with 2 Sc and 2 W, and corners with 4 Sc and 2 W (W–N–W 124°).", "Another structure of this formula, one from the Materials Project in space group P-1, lies 173 meV per atom above the crystal.", "No moments survive from a start with parallel spins.", "The band gap is indirect, from a point near k = (0.48, 0.15, −0.08) to Γ. The least direct gap lies at Γ. Here k is in the reciprocal axes of the conventional cell."]}, "run_times": {"relaxation_and_ground_state": ["The learned potential PET-MAD, first guess at the structure, which DFT may not use (10 atoms): 14 s on 4 vCPUs (AMD EPYC).", "Our DFT code, r²SCAN single point, 3 runs (10 atoms): from 6 s (50 k-points) to 14 s (280 k-points) on 4 vCPUs (AMD EPYC), summing to 31 s.", "Our DFT code, r²SCAN relaxation (10 atoms, 72 k-points, 7 steps): 8 s on 4 vCPUs (AMD EPYC).", "Our DFT code, r²SCAN single point with band energies, 2 runs (10 atoms, 72 k-points): 8 s (bands at 20 k-points) and 15 s (bands at 142 k-points) on 4 vCPUs (AMD EPYC).", "Our DFT code, r²SCAN+SOC single point with band energies (10 atoms, 50 k-points, bands at 14 k-points): 6 s on 16 vCPUs (AMD EPYC).", "Together these used 6.7 vCPU-minutes."]}}